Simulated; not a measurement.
{"material": "amorphous Al₀.₈Be₀.₂O₁.₄ on 4H-SiC", "family": "amorphous insulators on GaN and silicon carbide", "design": {"channel": "4H-SiC", "host": "Al", "guest": "Be", "share": 0.2, "nitrogen": 0}, "what": "one periodic stack of amorphous Al₀.₈Be₀.₂O₁.₄ and 4H-SiC(0001), with two interfaces", "formula": "Al40Be10C120H24O82Si120", "method": "Quenched from the melt with the learned potential PET-MAD, and partly relaxed in r²SCAN with the channel's inner planes held. The barriers use this stack's line-up, HSE06 edges for the channel, and dielectric-dependent PBE0 edges for the vibrating glass. The channel is two mirrored halves, whose backs are capped with hydrogen and face each other across a gap.", "check_against_measurements": {"summary": "Barriers for holes were compared with 18 photoemission values from three groups, mostly of simple oxides on GaN. A change of insulator within one group's values was 0.63 eV off, against 1.03 eV for predicting no change, but among the metal oxides alone it was hardly better than predicting no change. Barriers for electrons failed the same check (1.6 eV off, no better than no change), and oxynitrides, the interface's own dipole and the other properties are unchecked.", "properties": {"barrier for holes": {"bar": "missed, with an error in a change of 0.63 eV, where 0.5 was allowed and predicting no change gives 1.03", "least_change_taken_as_resolved": "0.65 eV"}}, "failed": {"barrier for electrons": "an error in a change of 1.63 eV, against a bar of 0.50 and 1.60 for predicting no change"}}, "known_limit": "Against 12 measured cases on GaN and SiC, ten of this method's conduction edges were within about 0.8 eV, as often high as low. MgO's was about 3 eV too low, and that of an oxide of Al and Ti 1.5 eV too high. So a change in the barrier for electrons between insulators was no better than predicting none.", "caveats": ["By our own rule, a cell is partly crystallised if its cations' strongest Bragg peak is over half a perfect crystal's. Glassy ones have 0.15 to 0.4 of it, and some lie between.", "The hybrid's gaps of these glasses can miss those of real films by about 2 eV either way. Silica's is 9.9 eV against a measured 8.9 (Afanas'ev and Stesmans, 2000), and MgO's barriers on GaN are 2.3 eV for holes and 0.1 for electrons, against a measured 1.2 and 2.8 (Supardan and colleagues, 2019)."], "against_photoemission": "This very pair wasn't compared. In the check's Al₂O₃ on 4H-SiC, the insulator's conduction edge over the channel's valence edge is 0.82 eV below one group's measured value, and the barrier for holes is 0.71 eV above one group's measured value. This design may miss by another amount.", "quench_ps": 13.8, "partly_crystallised": false, "strongest_bragg_peak_of_the_cations": 0.4, "barriers_ev": {"electrons": 1.203, "holes": 2.992}, "r2scan_gap_at_one_k_point_ev": 2.738, "largest_force_left_ev_angstrom": 0.125, "structure_from_learned_potential": {"lattice_angstrom": [[9.228, 5.328, 0.0], [-9.228, 5.328, 0.0], [0.0, 0.0, 44.16]], "sites_fractional": [["Si", 0.0043, 0.5074, 0.6213], ["Si", 0.1743, 0.84, 0.6179], ["Si", 0.0029, 0.9996, 0.6203], ["Si", 0.1672, 0.335, 0.6217], ["Si", 0.3362, 0.6667, 0.6202], ["Si", 0.3331, 0.1665, 0.62], ["Si", 0.4977, 0.4974, 0.6198], ["Si", 0.6676, 0.8333, 0.6212], ["Si", 0.5024, 0.9975, 0.6219], ["Si", 0.6657, 0.3329, 0.6211], ["Si", 0.832, 0.6649, 0.6221], ["Si", 0.8387, 0.1675, 0.6225], ["C", 0.1716, 0.6704, 0.6059], ["C", 0.3404, 0.0053, 0.6057], ["C", 0.1678, 0.1686, 0.6064], ["C", 0.3329, 0.4997, 0.6064], ["C", 0.5009, 0.8333, 0.6063], ["C", 0.4995, 0.3327, 0.6058], ["C", 0.6659, 0.6652, 0.6071], ["C", 0.8357, 0.0001, 0.607], ["C", 0.6694, 0.1657, 0.6084], ["C", 0.8337, 0.4995, 0.6072], ["C", 0.0011, 0.8323, 0.6066], ["C", 0.0019, 0.3368, 0.6076], ["Si", 0.1675, 0.667, 0.5633], ["Si", 0.3352, 0.0013, 0.5632], ["Si", 0.1668, 0.1673, 0.5636], ["Si", 0.333, 0.4998, 0.5635], ["Si", 0.5, 0.8334, 0.5636], ["Si", 0.4998, 0.3332, 0.5633], ["Si", 0.6665, 0.6663, 0.564], ["Si", 0.8337, 0.0001, 0.564], ["Si", 0.6673, 0.1663, 0.5644], ["Si", 0.8333, 0.4998, 0.5641], ["Si", 0.9995, 0.8328, 0.5637], ["Si", 0.0001, 0.3338, 0.5643], ["C", 0.1667, 0.5, 0.5494], ["C", 0.3333, 0.8333, 0.5494], ["C", 0.1667, 1.0, 0.5494], ["C", 0.3333, 0.3333, 0.5494], ["C", 0.5, 0.6667, 0.5494], ["C", 0.5, 0.1667, 0.5494], ["C", 0.6667, 0.5, 0.5494], ["C", 0.8333, 0.8333, 0.5494], ["C", 0.6667, 1.0, 0.5494], ["C", 0.8333, 0.3333, 0.5494], ["C", 0.0, 0.6667, 0.5494], ["C", 0.0, 0.1667, 0.5494], ["Si", 0.1667, 0.5, 0.5065], ["Si", 0.3333, 0.8333, 0.5065], ["Si", 0.1667, 1.0, 0.5065], ["Si", 0.3333, 0.3333, 0.5065], ["Si", 0.5, 0.6667, 0.5065], ["Si", 0.5, 0.1667, 0.5065], ["Si", 0.6667, 0.5, 0.5065], ["Si", 0.8333, 0.8333, 0.5065], ["Si", 0.6667, 1.0, 0.5065], ["Si", 0.8333, 0.3333, 0.5065], ["Si", 0.0, 0.6667, 0.5065], ["Si", 0.0, 0.1667, 0.5065], ["C", 0.1667, 0.6667, 0.4923], ["C", 0.3333, 0.0, 0.4923], ["C", 0.1667, 0.1667, 0.4923], ["C", 0.3333, 0.5, 0.4923], ["C", 0.5, 0.8333, 0.4923], ["C", 0.5, 0.3333, 0.4923], ["C", 0.6667, 0.6667, 0.4923], ["C", 0.8333, 0.0, 0.4923], ["C", 0.6667, 0.1667, 0.4923], ["C", 0.8333, 0.5, 0.4923], ["C", 0.0, 0.8333, 0.4923], ["C", 0.0, 0.3333, 0.4923], ["Si", 0.1667, 0.6667, 0.4495], ["Si", 0.3333, 0.0, 0.4495], ["Si", 0.1667, 0.1667, 0.4495], ["Si", 0.3333, 0.5, 0.4495], ["Si", 0.5, 0.8333, 0.4495], ["Si", 0.5, 0.3333, 0.4495], ["Si", 0.6667, 0.6667, 0.4495], ["Si", 0.8333, 0.0, 0.4495], ["Si", 0.6667, 0.1667, 0.4495], ["Si", 0.8333, 0.5, 0.4495], ["Si", 0.0, 0.8333, 0.4495], ["Si", 0.0, 0.3333, 0.4495], ["C", 1.0, 0.5, 0.4354], ["C", 0.1667, 0.8333, 0.4354], ["C", 0.0, 0.0, 0.4354], ["C", 0.1667, 0.3333, 0.4354], ["C", 0.3333, 0.6667, 0.4354], ["C", 0.3333, 0.1667, 0.4354], ["C", 0.5, 0.5, 0.4354], ["C", 0.6667, 0.8333, 0.4354], ["C", 0.5, 1.0, 0.4354], ["C", 0.6667, 0.3333, 0.4354], ["C", 0.8333, 0.6667, 0.4354], ["C", 0.8333, 0.1667, 0.4354], ["Si", 1.0, 0.5, 0.3925], ["Si", 0.1667, 0.8333, 0.3925], ["Si", 0.0, 0.0, 0.3925], ["Si", 0.1667, 0.3333, 0.3925], ["Si", 0.3333, 0.6667, 0.3925], ["Si", 0.3333, 0.1667, 0.3925], ["Si", 0.5, 0.5, 0.3925], ["Si", 0.6667, 0.8333, 0.3925], ["Si", 0.5, 1.0, 0.3925], ["Si", 0.6667, 0.3333, 0.3925], ["Si", 0.8333, 0.6667, 0.3925], ["Si", 0.8333, 0.1667, 0.3925], ["C", 0.1667, 0.6667, 0.3782], ["C", 0.3333, 0.0, 0.3782], ["C", 0.1667, 0.1667, 0.3782], ["C", 0.3333, 0.5, 0.3782], ["C", 0.5, 0.8333, 0.3782], ["C", 0.5, 0.3333, 0.3782], ["C", 0.6667, 0.6667, 0.3782], ["C", 0.8333, 0.0, 0.3782], ["C", 0.6667, 0.1667, 0.3782], ["C", 0.8333, 0.5, 0.3782], ["C", 0.0, 0.8333, 0.3782], ["C", 0.0, 0.3333, 0.3782], ["H", 0.1667, 0.6667, 0.354], ["H", 0.3333, 0.0, 0.354], ["H", 0.1667, 0.1667, 0.354], ["H", 0.3333, 0.5, 0.354], ["H", 0.5, 0.8333, 0.354], ["H", 0.5, 0.3333, 0.354], ["H", 0.6667, 0.6667, 0.354], ["H", 0.8333, 0.0, 0.354], ["H", 0.6667, 0.1667, 0.354], ["H", 0.8333, 0.5, 0.354], ["H", 0.0, 0.8333, 0.354], ["H", 0.0, 0.3333, 0.354], ["Si", 0.0004, 0.5048, 0.0], ["Si", 0.1664, 0.8377, 0.0009], ["Si", 0.0012, 0.0039, 0.0002], ["Si", 0.167, 0.3428, 0.0007], ["Si", 0.3331, 0.672, 0.0001], ["Si", 0.3313, 0.1708, 0.0033], ["Si", 0.4995, 0.5051, 0.9996], ["Si", 0.6764, 0.8419, 0.9976], ["Si", 0.4969, 0.0006, 0.0003], ["Si", 0.6595, 0.3291, 0.9989], ["Si", 0.8382, 0.6709, 0.9997], ["Si", 0.8336, 0.172, 0.9979], ["C", 0.1665, 0.6709, 0.0147], ["C", 0.3323, 0.0026, 0.0153], ["C", 0.1652, 0.1729, 0.0144], ["C", 0.3352, 0.5063, 0.0144], ["C", 0.5036, 0.8366, 0.0126], ["C", 0.4999, 0.3383, 0.0144], ["C", 0.6689, 0.6703, 0.0126], ["C", 0.8367, 0.0073, 0.0137], ["C", 0.6647, 0.167, 0.0134], ["C", 0.8296, 0.4982, 0.0129], ["C", 0.0014, 0.8375, 0.0149], ["C", 0.9991, 0.3378, 0.0138], ["Si", 0.1665, 0.6673, 0.0573], ["Si", 0.3331, 0.9999, 0.0577], ["Si", 0.1658, 0.1677, 0.0573], ["Si", 0.3339, 0.5014, 0.0572], ["Si", 0.5011, 0.834, 0.0564], ["Si", 0.5007, 0.3347, 0.0572], ["Si", 0.667, 0.6674, 0.0563], ["Si", 0.8337, 0.0014, 0.0565], ["Si", 0.6665, 0.1667, 0.0566], ["Si", 0.8323, 0.4991, 0.0565], ["Si", 0.0001, 0.8339, 0.0573], ["Si", 0.9995, 0.3338, 0.0568], ["C", 0.1667, 0.5, 0.0711], ["C", 0.3333, 0.8333, 0.0711], ["C", 0.1667, 1.0, 0.0711], ["C", 0.3333, 0.3333, 0.0711], ["C", 0.5, 0.6667, 0.0711], ["C", 0.5, 0.1667, 0.0711], ["C", 0.6667, 0.5, 0.0711], ["C", 0.8333, 0.8333, 0.0711], ["C", 0.6667, 1.0, 0.0711], ["C", 0.8333, 0.3333, 0.0711], ["C", 0.0, 0.6667, 0.0711], ["C", 0.0, 0.1667, 0.0711], ["Si", 0.1667, 0.5, 0.114], ["Si", 0.3333, 0.8333, 0.114], ["Si", 0.1667, 1.0, 0.114], ["Si", 0.3333, 0.3333, 0.114], ["Si", 0.5, 0.6667, 0.114], ["Si", 0.5, 0.1667, 0.114], ["Si", 0.6667, 0.5, 0.114], ["Si", 0.8333, 0.8333, 0.114], ["Si", 0.6667, 1.0, 0.114], ["Si", 0.8333, 0.3333, 0.114], ["Si", 0.0, 0.6667, 0.114], ["Si", 0.0, 0.1667, 0.114], ["C", 0.1667, 0.6667, 0.1283], ["C", 0.3333, 0.0, 0.1283], ["C", 0.1667, 0.1667, 0.1283], ["C", 0.3333, 0.5, 0.1283], ["C", 0.5, 0.8333, 0.1283], ["C", 0.5, 0.3333, 0.1283], ["C", 0.6667, 0.6667, 0.1283], ["C", 0.8333, 0.0, 0.1283], ["C", 0.6667, 0.1667, 0.1283], ["C", 0.8333, 0.5, 0.1283], ["C", 0.0, 0.8333, 0.1283], ["C", 0.0, 0.3333, 0.1283], ["Si", 0.1667, 0.6667, 0.1711], ["Si", 0.3333, 0.0, 0.1711], ["Si", 0.1667, 0.1667, 0.1711], ["Si", 0.3333, 0.5, 0.1711], ["Si", 0.5, 0.8333, 0.1711], ["Si", 0.5, 0.3333, 0.1711], ["Si", 0.6667, 0.6667, 0.1711], ["Si", 0.8333, 0.0, 0.1711], ["Si", 0.6667, 0.1667, 0.1711], ["Si", 0.8333, 0.5, 0.1711], ["Si", 0.0, 0.8333, 0.1711], ["Si", 0.0, 0.3333, 0.1711], ["C", 1.0, 0.5, 0.1852], ["C", 0.1667, 0.8333, 0.1852], ["C", 0.0, 0.0, 0.1852], ["C", 0.1667, 0.3333, 0.1852], ["C", 0.3333, 0.6667, 0.1852], ["C", 0.3333, 0.1667, 0.1852], ["C", 0.5, 0.5, 0.1852], ["C", 0.6667, 0.8333, 0.1852], ["C", 0.5, 1.0, 0.1852], ["C", 0.6667, 0.3333, 0.1852], ["C", 0.8333, 0.6667, 0.1852], ["C", 0.8333, 0.1667, 0.1852], ["Si", 1.0, 0.5, 0.2281], ["Si", 0.1667, 0.8333, 0.2281], ["Si", 0.0, 0.0, 0.2281], ["Si", 0.1667, 0.3333, 0.2281], ["Si", 0.3333, 0.6667, 0.2281], ["Si", 0.3333, 0.1667, 0.2281], ["Si", 0.5, 0.5, 0.2281], ["Si", 0.6667, 0.8333, 0.2281], ["Si", 0.5, 1.0, 0.2281], ["Si", 0.6667, 0.3333, 0.2281], ["Si", 0.8333, 0.6667, 0.2281], ["Si", 0.8333, 0.1667, 0.2281], ["C", 0.1667, 0.6667, 0.2423], ["C", 0.3333, 0.0, 0.2423], ["C", 0.1667, 0.1667, 0.2423], ["C", 0.3333, 0.5, 0.2423], ["C", 0.5, 0.8333, 0.2423], ["C", 0.5, 0.3333, 0.2423], ["C", 0.6667, 0.6667, 0.2423], ["C", 0.8333, 0.0, 0.2423], ["C", 0.6667, 0.1667, 0.2423], ["C", 0.8333, 0.5, 0.2423], ["C", 0.0, 0.8333, 0.2423], ["C", 0.0, 0.3333, 0.2423], ["H", 0.1667, 0.6667, 0.2666], ["H", 0.3333, 0.0, 0.2666], ["H", 0.1667, 0.1667, 0.2666], ["H", 0.3333, 0.5, 0.2666], ["H", 0.5, 0.8333, 0.2666], ["H", 0.5, 0.3333, 0.2666], ["H", 0.6667, 0.6667, 0.2666], ["H", 0.8333, 0.0, 0.2666], ["H", 0.6667, 0.1667, 0.2666], ["H", 0.8333, 0.5, 0.2666], ["H", 0.0, 0.8333, 0.2666], ["H", 0.0, 0.3333, 0.2666], ["O", 0.0513, 0.7981, 0.699], ["O", 0.8243, 0.8791, 0.8085], ["O", 0.9944, 0.0564, 0.7599], ["O", 0.3183, 0.6784, 0.9628], ["Al", 0.1759, 0.0382, 0.9388], ["O", 0.6392, 0.3273, 0.6575], ["O", 0.8548, 0.5488, 0.9128], ["O", 0.0498, 0.8872, 0.8123], ["O", 0.299, 0.371, 0.7134], ["O", 0.1584, 0.3567, 0.7619], ["O", 0.2078, 0.8762, 0.8704], ["Al", 0.6637, 0.1761, 0.7792], ["Al", 0.0469, 0.8902, 0.875], ["O", 0.3477, 0.0652, 0.9213], ["Al", 0.7006, 0.3546, 0.7219], ["O", 0.4804, 0.641, 0.7017], ["Al", 0.7036, 0.3826, 0.9258], ["Al", 0.1902, 0.706, 0.7467], ["O", 0.5285, 0.5605, 0.8676], ["Al", 0.3572, 0.5316, 0.8774], ["O", 0.8292, 0.0364, 0.7065], ["Al", 0.127, 0.7048, 0.6776], ["Be", 0.8648, 0.2817, 0.8258], ["O", 0.0271, 0.8845, 0.9158], ["Al", 0.04, 0.5629, 0.8246], ["O", 0.1746, 0.6345, 0.7088], ["O", 0.3166, 0.5123, 0.9166], ["O", 0.5382, 0.354, 0.713], ["O", 0.3457, 0.0491, 0.8107], ["O", 0.744, 0.3525, 0.7614], ["O", 0.7607, 0.6721, 0.7241], ["O", 0.4698, 0.4673, 0.6577], ["O", 0.1911, 0.3745, 0.8653], ["O", 0.0931, 0.1976, 0.8131], ["O", 0.0125, 0.9989, 0.963], ["O", 0.0194, 0.3681, 0.9121], ["O", 0.6896, 0.4358, 0.859], ["Al", 0.8578, 0.2047, 0.9222], ["Al", 0.317, 0.3711, 0.9386], ["Be", 0.4517, 0.1336, 0.9502], ["O", 0.2904, 0.5113, 0.8058], ["Al", 0.4889, 0.3234, 0.6741], ["O", 0.0219, 0.0103, 0.6573], ["O", 0.3146, 0.2042, 0.7529], ["Al", 0.335, 0.0519, 0.7485], ["O", 0.5005, 0.1361, 0.8625], ["O", 0.3498, 0.6794, 0.8603], ["O", 0.656, 0.8083, 0.755], ["O", 0.3433, 0.6595, 0.6585], ["Al", 0.9967, 0.1416, 0.6822], ["Al", 0.9936, 0.6665, 0.9388], ["O", 0.3967, 0.8607, 0.9038], ["O", 0.7213, 0.0561, 0.7662], ["O", 0.1137, 0.104, 0.7058], ["O", 0.8337, 0.1859, 0.9616], ["Be", 0.6081, 0.5809, 0.9343], ["Al", 0.5961, 0.6497, 0.7306], ["Al", 0.8201, 0.9961, 0.7444], ["Al", 0.3525, 0.6874, 0.8203], ["Al", 0.3263, 0.8288, 0.9415], ["Al", 0.2026, 0.2383, 0.8456], ["Al", 0.5264, 0.8894, 0.7569], ["O", 0.6743, 0.1899, 0.7062], ["O", 0.8591, 0.1679, 0.6593], ["O", 0.1707, 0.8411, 0.9624], ["Al", 0.8478, 0.8895, 0.9342], ["O", 0.0985, 0.077, 0.8684], ["O", 0.9961, 0.3939, 0.8072], ["O", 0.1555, 0.6716, 0.9199], ["O", 0.4929, 0.0507, 0.7614], ["O", 0.7223, 0.717, 0.9159], ["Al", 0.3835, 0.0039, 0.8877], ["O", 0.1726, 0.3399, 0.6593], ["O", 0.7038, 0.221, 0.8178], ["O", 0.8246, 0.6621, 0.6583], ["O", 0.3299, 0.1683, 0.966], ["O", 0.0269, 0.5436, 0.6574], ["Al", 0.2252, 0.7185, 0.8811], ["Al", 0.5097, 0.7957, 0.6805], ["Al", 0.2072, 0.8835, 0.8023], ["O", 0.5848, 0.4461, 0.9156], ["O", 0.5089, 0.8939, 0.7143], ["O", 0.6591, 0.6115, 0.8124], ["Al", 0.557, 0.4642, 0.8395], ["O", 0.0125, 0.521, 0.9626], ["Al", 0.0064, 0.4673, 0.7173], ["O", 0.479, 0.5119, 0.756], ["O", 0.4671, 0.996, 0.963], ["O", 0.1991, 0.8618, 0.655], ["O", 0.3484, 0.7018, 0.7578], ["Al", 0.8651, 0.6654, 0.6963], ["O", 0.8808, 0.7379, 0.8614], ["O", 0.9073, 0.5897, 0.8057], ["O", 0.0254, 0.547, 0.7554], ["O", 0.3334, 0.164, 0.6583], ["O", 0.2062, 0.722, 0.8132], ["O", 0.6558, 0.8313, 0.6575], ["Be", 0.061, 0.1365, 0.8993], ["Be", 0.4173, 0.1573, 0.8346], ["Al", 0.0005, 0.0187, 0.7986], ["O", 0.1962, 0.2023, 0.9208], ["Al", 0.3236, 0.5217, 0.7658], ["O", 0.3372, 0.0288, 0.7078], ["Al", 0.8619, 0.725, 0.8204], ["O", 0.8762, 0.2867, 0.8601], ["O", 0.8606, 0.4961, 0.7066], ["Al", 0.6496, 0.7629, 0.7962], ["Be", 0.0287, 0.3979, 0.876], ["O", 0.2072, 0.8698, 0.7613], ["O", 0.4861, 0.499, 0.9616], ["Be", 0.8125, 0.1758, 0.6966], ["O", 0.4987, 0.9744, 0.6595], ["Al", 0.167, 0.9938, 0.6839], ["Al", 0.6952, 0.2659, 0.8636], ["Be", 0.1214, 0.3542, 0.7973], ["Al", 0.3324, 0.4851, 0.6813], ["O", 0.8984, 0.062, 0.9123], ["Al", 0.1594, 0.2159, 0.7387], ["O", 0.3908, 0.2927, 0.837], ["O", 0.7138, 0.2407, 0.9067], ["Be", 0.4173, 0.3599, 0.7349], ["O", 0.8626, 0.6788, 0.9634], ["O", 0.0714, 0.5606, 0.8635], ["O", 0.976, 0.2981, 0.7078], ["O", 0.5175, 0.8091, 0.8033], ["Al", 0.5039, 0.0402, 0.6968], ["O", 0.6252, 0.2974, 0.9615], ["Al", 0.1537, 0.5056, 0.9375], ["O", 0.7072, 0.8563, 0.9617], ["Al", 0.7347, 0.5938, 0.8881], ["Be", 0.889, 0.4879, 0.7762], ["O", 0.1806, 0.3716, 0.9637]]}, "structure_after_r2scan": {"lattice_angstrom": [[9.228, 5.328, 0.0], [-9.228, 5.328, 0.0], [0.0, 0.0, 44.16]], "sites_fractional": [["Si", 0.0027, 0.5045, 0.6211], ["Si", 0.1721, 0.8367, 0.6179], ["Si", 0.0013, 0.9968, 0.6199], ["Si", 0.1657, 0.3322, 0.6214], ["Si", 0.335, 0.6641, 0.62], ["Si", 0.331, 0.1632, 0.6198], ["Si", 0.4963, 0.4944, 0.6197], ["Si", 0.6661, 0.8306, 0.6211], ["Si", 0.5007, 0.9947, 0.6216], ["Si", 0.6643, 0.3306, 0.621], ["Si", 0.8308, 0.6625, 0.6219], ["Si", 0.837, 0.1647, 0.6224], ["C", 0.1704, 0.668, 0.6058], ["C", 0.3383, 0.002, 0.6057], ["C", 0.1663, 0.1661, 0.6063], ["C", 0.3319, 0.4973, 0.6063], ["C", 0.4998, 0.831, 0.6061], ["C", 0.4981, 0.3301, 0.6057], ["C", 0.6648, 0.6629, 0.607], ["C", 0.8342, 0.9976, 0.6069], ["C", 0.6682, 0.1638, 0.6083], ["C", 0.8324, 0.4972, 0.6071], ["C", 0.9998, 0.8298, 0.6064], ["C", 0.0004, 0.3343, 0.6075], ["Si", 0.1675, 0.6668, 0.5633], ["Si", 0.3349, 0.0008, 0.5632], ["Si", 0.1667, 0.167, 0.5636], ["Si", 0.3328, 0.4994, 0.5635], ["Si", 0.4998, 0.833, 0.5636], ["Si", 0.4995, 0.3327, 0.5633], ["Si", 0.6662, 0.6658, 0.564], ["Si", 0.8333, 0.9996, 0.564], ["Si", 0.6671, 0.166, 0.5645], ["Si", 0.833, 0.4993, 0.5641], ["Si", 0.9993, 0.8323, 0.5636], ["Si", 0.9998, 0.3334, 0.5643], ["C", 0.1667, 0.5, 0.5494], ["C", 0.3333, 0.8333, 0.5494], ["C", 0.1667, 1.0, 0.5494], ["C", 0.3333, 0.3333, 0.5494], ["C", 0.5, 0.6667, 0.5494], ["C", 0.5, 0.1667, 0.5494], ["C", 0.6667, 0.5, 0.5494], ["C", 0.8333, 0.8333, 0.5494], ["C", 0.6667, 1.0, 0.5494], ["C", 0.8333, 0.3333, 0.5494], ["C", 0.0, 0.6667, 0.5494], ["C", 0.0, 0.1667, 0.5494], ["Si", 0.1667, 0.5, 0.5065], ["Si", 0.3333, 0.8333, 0.5065], ["Si", 0.1667, 1.0, 0.5065], ["Si", 0.3333, 0.3333, 0.5065], ["Si", 0.5, 0.6667, 0.5065], ["Si", 0.5, 0.1667, 0.5065], ["Si", 0.6667, 0.5, 0.5065], ["Si", 0.8333, 0.8333, 0.5065], ["Si", 0.6667, 1.0, 0.5065], ["Si", 0.8333, 0.3333, 0.5065], ["Si", 0.0, 0.6667, 0.5065], ["Si", 0.0, 0.1667, 0.5065], ["C", 0.1667, 0.6667, 0.4923], ["C", 0.3333, 0.0, 0.4923], ["C", 0.1667, 0.1667, 0.4923], ["C", 0.3333, 0.5, 0.4923], ["C", 0.5, 0.8333, 0.4923], ["C", 0.5, 0.3333, 0.4923], ["C", 0.6667, 0.6667, 0.4923], ["C", 0.8333, 0.0, 0.4923], ["C", 0.6667, 0.1667, 0.4923], ["C", 0.8333, 0.5, 0.4923], ["C", 0.0, 0.8333, 0.4923], ["C", 0.0, 0.3333, 0.4923], ["Si", 0.1667, 0.6667, 0.4495], ["Si", 0.3333, 0.0, 0.4495], ["Si", 0.1667, 0.1667, 0.4495], ["Si", 0.3333, 0.5, 0.4495], ["Si", 0.5, 0.8333, 0.4495], ["Si", 0.5, 0.3333, 0.4495], ["Si", 0.6667, 0.6667, 0.4495], ["Si", 0.8333, 0.0, 0.4495], ["Si", 0.6667, 0.1667, 0.4495], ["Si", 0.8333, 0.5, 0.4495], ["Si", 0.0, 0.8333, 0.4495], ["Si", 0.0, 0.3333, 0.4495], ["C", 1.0, 0.5, 0.4354], ["C", 0.1667, 0.8333, 0.4354], ["C", 0.0, 0.0, 0.4354], ["C", 0.1667, 0.3333, 0.4354], ["C", 0.3333, 0.6667, 0.4354], ["C", 0.3333, 0.1667, 0.4354], ["C", 0.5, 0.5, 0.4354], ["C", 0.6667, 0.8333, 0.4354], ["C", 0.5, 1.0, 0.4354], ["C", 0.6667, 0.3333, 0.4354], ["C", 0.8333, 0.6667, 0.4354], ["C", 0.8333, 0.1667, 0.4354], ["Si", 1.0, 0.5, 0.3925], ["Si", 0.1667, 0.8333, 0.3925], ["Si", 0.0, 0.0, 0.3925], ["Si", 0.1667, 0.3333, 0.3925], ["Si", 0.3333, 0.6667, 0.3925], ["Si", 0.3333, 0.1667, 0.3925], ["Si", 0.5, 0.5, 0.3925], ["Si", 0.6667, 0.8333, 0.3925], ["Si", 0.5, 1.0, 0.3925], ["Si", 0.6667, 0.3333, 0.3925], ["Si", 0.8333, 0.6667, 0.3925], ["Si", 0.8333, 0.1667, 0.3925], ["C", 0.1667, 0.6667, 0.3782], ["C", 0.3333, 0.0, 0.3782], ["C", 0.1667, 0.1667, 0.3782], ["C", 0.3333, 0.5, 0.3782], ["C", 0.5, 0.8333, 0.3782], ["C", 0.5, 0.3333, 0.3782], ["C", 0.6667, 0.6667, 0.3782], ["C", 0.8333, 0.0, 0.3782], ["C", 0.6667, 0.1667, 0.3782], ["C", 0.8333, 0.5, 0.3782], ["C", 0.0, 0.8333, 0.3782], ["C", 0.0, 0.3333, 0.3782], ["H", 0.1667, 0.6667, 0.354], ["H", 0.3333, 0.0, 0.354], ["H", 0.1667, 0.1667, 0.354], ["H", 0.3333, 0.5, 0.354], ["H", 0.5, 0.8333, 0.354], ["H", 0.5, 0.3333, 0.354], ["H", 0.6667, 0.6667, 0.354], ["H", 0.8333, 0.0, 0.354], ["H", 0.6667, 0.1667, 0.354], ["H", 0.8333, 0.5, 0.354], ["H", 0.0, 0.8333, 0.354], ["H", 0.0, 0.3333, 0.354], ["Si", 0.9989, 0.5025, 1.0], ["Si", 0.1654, 0.8349, 0.0011], ["Si", 0.9993, 0.0001, 0.0001], ["Si", 0.165, 0.3395, 0.0008], ["Si", 0.3315, 0.669, 0.0001], ["Si", 0.3308, 0.1678, 0.0031], ["Si", 0.4975, 0.5016, 0.9996], ["Si", 0.6746, 0.8386, 0.9977], ["Si", 0.4962, 0.998, 0.0004], ["Si", 0.6593, 0.3273, 0.9993], ["Si", 0.8364, 0.6677, 0.9997], ["Si", 0.8324, 0.1688, 0.9982], ["C", 0.1654, 0.6685, 0.0148], ["C", 0.3316, 0.0003, 0.0154], ["C", 0.1643, 0.17, 0.014], ["C", 0.3335, 0.5035, 0.0144], ["C", 0.5023, 0.8339, 0.0127], ["C", 0.4986, 0.3355, 0.0144], ["C", 0.6672, 0.6674, 0.0126], ["C", 0.8354, 0.0043, 0.0138], ["C", 0.664, 0.1646, 0.0136], ["C", 0.8289, 0.4964, 0.0132], ["C", 0.0, 0.8347, 0.0149], ["C", 0.9978, 0.3354, 0.0139], ["Si", 0.1663, 0.6669, 0.0572], ["Si", 0.3329, 0.9995, 0.0576], ["Si", 0.1655, 0.1672, 0.0571], ["Si", 0.3336, 0.501, 0.0571], ["Si", 0.5009, 0.8334, 0.0563], ["Si", 0.5004, 0.3342, 0.0572], ["Si", 0.6667, 0.6668, 0.0562], ["Si", 0.8337, 0.0008, 0.0565], ["Si", 0.6663, 0.166, 0.0566], ["Si", 0.8321, 0.4987, 0.0565], ["Si", 0.9999, 0.8334, 0.0572], ["Si", 0.9993, 0.3334, 0.0568], ["C", 0.1667, 0.5, 0.0711], ["C", 0.3333, 0.8333, 0.0711], ["C", 0.1667, 1.0, 0.0711], ["C", 0.3333, 0.3333, 0.0711], ["C", 0.5, 0.6667, 0.0711], ["C", 0.5, 0.1667, 0.0711], ["C", 0.6667, 0.5, 0.0711], ["C", 0.8333, 0.8333, 0.0711], ["C", 0.6667, 1.0, 0.0711], ["C", 0.8333, 0.3333, 0.0711], ["C", 0.0, 0.6667, 0.0711], ["C", 0.0, 0.1667, 0.0711], ["Si", 0.1667, 0.5, 0.114], ["Si", 0.3333, 0.8333, 0.114], ["Si", 0.1667, 1.0, 0.114], ["Si", 0.3333, 0.3333, 0.114], ["Si", 0.5, 0.6667, 0.114], ["Si", 0.5, 0.1667, 0.114], ["Si", 0.6667, 0.5, 0.114], ["Si", 0.8333, 0.8333, 0.114], ["Si", 0.6667, 1.0, 0.114], ["Si", 0.8333, 0.3333, 0.114], ["Si", 0.0, 0.6667, 0.114], ["Si", 0.0, 0.1667, 0.114], ["C", 0.1667, 0.6667, 0.1283], ["C", 0.3333, 0.0, 0.1283], ["C", 0.1667, 0.1667, 0.1283], ["C", 0.3333, 0.5, 0.1283], ["C", 0.5, 0.8333, 0.1283], ["C", 0.5, 0.3333, 0.1283], ["C", 0.6667, 0.6667, 0.1283], ["C", 0.8333, 0.0, 0.1283], ["C", 0.6667, 0.1667, 0.1283], ["C", 0.8333, 0.5, 0.1283], ["C", 0.0, 0.8333, 0.1283], ["C", 0.0, 0.3333, 0.1283], ["Si", 0.1667, 0.6667, 0.1711], ["Si", 0.3333, 0.0, 0.1711], ["Si", 0.1667, 0.1667, 0.1711], ["Si", 0.3333, 0.5, 0.1711], ["Si", 0.5, 0.8333, 0.1711], ["Si", 0.5, 0.3333, 0.1711], ["Si", 0.6667, 0.6667, 0.1711], ["Si", 0.8333, 0.0, 0.1711], ["Si", 0.6667, 0.1667, 0.1711], ["Si", 0.8333, 0.5, 0.1711], ["Si", 0.0, 0.8333, 0.1711], ["Si", 0.0, 0.3333, 0.1711], ["C", 1.0, 0.5, 0.1852], ["C", 0.1667, 0.8333, 0.1852], ["C", 0.0, 0.0, 0.1852], ["C", 0.1667, 0.3333, 0.1852], ["C", 0.3333, 0.6667, 0.1852], ["C", 0.3333, 0.1667, 0.1852], ["C", 0.5, 0.5, 0.1852], ["C", 0.6667, 0.8333, 0.1852], ["C", 0.5, 1.0, 0.1852], ["C", 0.6667, 0.3333, 0.1852], ["C", 0.8333, 0.6667, 0.1852], ["C", 0.8333, 0.1667, 0.1852], ["Si", 1.0, 0.5, 0.2281], ["Si", 0.1667, 0.8333, 0.2281], ["Si", 0.0, 0.0, 0.2281], ["Si", 0.1667, 0.3333, 0.2281], ["Si", 0.3333, 0.6667, 0.2281], ["Si", 0.3333, 0.1667, 0.2281], ["Si", 0.5, 0.5, 0.2281], ["Si", 0.6667, 0.8333, 0.2281], ["Si", 0.5, 1.0, 0.2281], ["Si", 0.6667, 0.3333, 0.2281], ["Si", 0.8333, 0.6667, 0.2281], ["Si", 0.8333, 0.1667, 0.2281], ["C", 0.1667, 0.6667, 0.2423], ["C", 0.3333, 0.0, 0.2423], ["C", 0.1667, 0.1667, 0.2423], ["C", 0.3333, 0.5, 0.2423], ["C", 0.5, 0.8333, 0.2423], ["C", 0.5, 0.3333, 0.2423], ["C", 0.6667, 0.6667, 0.2423], ["C", 0.8333, 0.0, 0.2423], ["C", 0.6667, 0.1667, 0.2423], ["C", 0.8333, 0.5, 0.2423], ["C", 0.0, 0.8333, 0.2423], ["C", 0.0, 0.3333, 0.2423], ["H", 0.1667, 0.6667, 0.2666], ["H", 0.3333, 0.0, 0.2666], ["H", 0.1667, 0.1667, 0.2666], ["H", 0.3333, 0.5, 0.2666], ["H", 0.5, 0.8333, 0.2666], ["H", 0.5, 0.3333, 0.2666], ["H", 0.6667, 0.6667, 0.2666], ["H", 0.8333, 0.0, 0.2666], ["H", 0.6667, 0.1667, 0.2666], ["H", 0.8333, 0.5, 0.2666], ["H", 0.0, 0.8333, 0.2666], ["H", 0.0, 0.3333, 0.2666], ["O", 0.0468, 0.7881, 0.6991], ["O", 0.8211, 0.8661, 0.8084], ["O", 0.9883, 0.042, 0.7599], ["O", 0.315, 0.6737, 0.9629], ["Al", 0.1718, 0.0269, 0.9393], ["O", 0.6364, 0.3245, 0.6573], ["O", 0.851, 0.5419, 0.9125], ["O", 0.0453, 0.8701, 0.8116], ["O", 0.2952, 0.3587, 0.7129], ["O", 0.1544, 0.342, 0.7624], ["O", 0.2038, 0.8614, 0.8702], ["Al", 0.6582, 0.1629, 0.7782], ["Al", 0.0423, 0.8737, 0.8755], ["O", 0.3417, 0.0504, 0.9213], ["Al", 0.6948, 0.3427, 0.7209], ["O", 0.477, 0.6303, 0.7016], ["Al", 0.7026, 0.3777, 0.9265], ["Al", 0.1849, 0.691, 0.7468], ["O", 0.5339, 0.5519, 0.8676], ["Al", 0.3587, 0.5168, 0.8778], ["O", 0.824, 0.0248, 0.7062], ["Al", 0.1258, 0.6985, 0.6778], ["Be", 0.8556, 0.2668, 0.826], ["O", 0.0234, 0.8657, 0.9166], ["Al", 0.0342, 0.5457, 0.8241], ["O", 0.1685, 0.6228, 0.7088], ["O", 0.3116, 0.5052, 0.9168], ["O", 0.5324, 0.3416, 0.7126], ["O", 0.3441, 0.0284, 0.8107], ["O", 0.7363, 0.3404, 0.7605], ["O", 0.7546, 0.6567, 0.7237], ["O", 0.466, 0.4611, 0.6573], ["O", 0.2126, 0.3523, 0.8663], ["O", 0.097, 0.181, 0.8132], ["O", 0.0086, 0.9906, 0.9628], ["O", 0.0105, 0.3637, 0.9126], ["O", 0.6848, 0.4238, 0.8594], ["Al", 0.854, 0.1944, 0.9228], ["Al", 0.3106, 0.3628, 0.9386], ["Be", 0.4457, 0.123, 0.95], ["O", 0.2891, 0.497, 0.8058], ["Al", 0.4844, 0.3168, 0.6737], ["O", 0.0196, 0.0045, 0.6569], ["O", 0.309, 0.1897, 0.7525], ["Al", 0.3286, 0.037, 0.7479], ["O", 0.4971, 0.1197, 0.8625], ["O", 0.3417, 0.66, 0.8604], ["O", 0.6508, 0.7947, 0.7548], ["O", 0.3414, 0.6547, 0.6583], ["Al", 0.9925, 0.1324, 0.6821], ["Al", 0.9899, 0.6671, 0.9378], ["O", 0.3948, 0.8494, 0.9037], ["O", 0.7152, 0.0423, 0.7655], ["O", 0.1072, 0.0922, 0.7058], ["O", 0.8324, 0.1789, 0.9619], ["Be", 0.6042, 0.5724, 0.9347], ["Al", 0.591, 0.636, 0.7305], ["Al", 0.815, 0.983, 0.744], ["Al", 0.3482, 0.6714, 0.8204], ["Al", 0.324, 0.8237, 0.9414], ["Al", 0.2103, 0.2187, 0.8449], ["Al", 0.5213, 0.8763, 0.7561], ["O", 0.6694, 0.1782, 0.7056], ["O", 0.8566, 0.1609, 0.6591], ["O", 0.1701, 0.839, 0.9625], ["Al", 0.8428, 0.8812, 0.9344], ["O", 0.0987, 0.06, 0.8688], ["O", 0.9957, 0.3751, 0.809], ["O", 0.1517, 0.6653, 0.9198], ["O", 0.4874, 0.037, 0.7603], ["O", 0.717, 0.7089, 0.9161], ["Al", 0.378, 0.99, 0.8875], ["O", 0.17, 0.3349, 0.6591], ["O", 0.6972, 0.2075, 0.8167], ["O", 0.8231, 0.6581, 0.6581], ["O", 0.3286, 0.1612, 0.9658], ["O", 0.0252, 0.5394, 0.6572], ["Al", 0.2231, 0.7056, 0.8813], ["Al", 0.5068, 0.7848, 0.6803], ["Al", 0.2028, 0.866, 0.802], ["O", 0.5809, 0.4375, 0.9161], ["O", 0.5033, 0.8821, 0.7137], ["O", 0.6563, 0.5992, 0.8119], ["Al", 0.5555, 0.4518, 0.8386], ["O", 0.0098, 0.518, 0.9627], ["Al", 0.0009, 0.4555, 0.717], ["O", 0.4738, 0.4969, 0.7555], ["O", 0.466, 0.9907, 0.963], ["O", 0.1943, 0.8556, 0.6551], ["O", 0.3437, 0.687, 0.7574], ["Al", 0.8615, 0.6546, 0.6959], ["O", 0.8752, 0.7257, 0.8614], ["O", 0.9004, 0.5729, 0.8056], ["O", 0.0184, 0.5326, 0.7554], ["O", 0.3299, 0.1587, 0.658], ["O", 0.2004, 0.7038, 0.8129], ["O", 0.6533, 0.8262, 0.6573], ["Be", 0.0644, 0.132, 0.898], ["Be", 0.4227, 0.1416, 0.8331], ["Al", 0.9974, 0.0036, 0.7984], ["O", 0.1929, 0.1917, 0.9213], ["Al", 0.3192, 0.507, 0.7659], ["O", 0.331, 0.0159, 0.7073], ["Al", 0.858, 0.712, 0.8203], ["O", 0.8628, 0.2785, 0.8607], ["O", 0.8559, 0.4844, 0.7061], ["Al", 0.6462, 0.7518, 0.7963], ["Be", 0.991, 0.4, 0.8792], ["O", 0.2024, 0.8548, 0.7611], ["O", 0.4816, 0.4928, 0.9617], ["Be", 0.8076, 0.1641, 0.6963], ["O", 0.4952, 0.9697, 0.659], ["Al", 0.162, 0.9841, 0.6835], ["Al", 0.6852, 0.2551, 0.8649], ["Be", 0.1203, 0.3374, 0.7982], ["Al", 0.3279, 0.4753, 0.6813], ["O", 0.8991, 0.0559, 0.9119], ["Al", 0.154, 0.2028, 0.7387], ["O", 0.3978, 0.2768, 0.8347], ["O", 0.7083, 0.2317, 0.9077], ["Be", 0.4118, 0.346, 0.7345], ["O", 0.8589, 0.6739, 0.9633], ["O", 0.0624, 0.5522, 0.8637], ["O", 0.9718, 0.2864, 0.7079], ["O", 0.5123, 0.7945, 0.8035], ["Al", 0.4983, 0.0289, 0.6964], ["O", 0.6274, 0.2966, 0.9622], ["Al", 0.1502, 0.5017, 0.938], ["O", 0.7043, 0.8518, 0.9618], ["Al", 0.7232, 0.5837, 0.8876], ["Be", 0.878, 0.479, 0.7749], ["O", 0.1759, 0.3661, 0.9636]]}, "definitions": "The barrier for holes is the channel's valence edge less the insulator's, and that for electrons is the insulator's conduction edge less the channel's. By our own rule, the glass's valence edge passes over one filled level for every 20 anions, which in oxides usually puts it 0.2 to 0.7 eV under the highest, and with nitrogen can put it further. Its conduction edge passes over up to as many empty levels that are spread over fewer than ten atoms.", "run_times": ["r²SCAN and HSE06 on the channel's crystal (8 atoms): 8 s on 16 vCPUs (Intel Xeon).", "melt, quench and vibrations of the glass with PET-MAD, 6 runs (132 atoms): 2,837 to 5,105 s each on 4 vCPUs (AMD EPYC).", "r²SCAN relaxation of the glass in the DFT code, 6 runs (132 atoms): 118 to 275 s each on 16 vCPUs (AMD EPYC).", "levels of the glass in the DFT code, once with HSE06 and twice with dielectric-dependent PBE0, 6 runs (132 atoms): 145 to 341 s each on 16 vCPUs (AMD EPYC, Intel Xeon).", "melt and quench of the insulator on the channel with PET-MAD, 10 runs (300 atoms): 827 to 1,998 s each on 16 vCPUs (AMD EPYC, Intel Xeon).", "r²SCAN relaxation of the stack in the DFT code, 10 runs (396 atoms): 160 to 632 s each on 16 vCPUs (Intel Xeon)."]}